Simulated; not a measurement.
{"formula": "EuThSi2O7", "space_group": "C2", "property": "effective masses", "method": {"name": "r²SCAN without spin–orbit coupling or phonons, as the bare bands' conductivity masses, averaged over each edge's carriers at 300 K", "program": "The DFT code and BoltzTraP2 26.3.1", "known_error": "We have no test on magnets or on bands as narrow as its holes', whose masses depend strongly on the functional, and whose real carriers often hop as small polarons."}, "notes": ["A carrier's mass is the harmonic mean over directions.", "The distance to the next band is the least at one k-point, among the states within 0.1 eV of the edge.", "A density-of-states mass is that of one band with both spins which would hold as many carriers.", "The moments are held in their order, which a real crystal may have lost at 300 K. Another order, even of nearly the same energy, can halve or double a heavy mass.", "Values are capped at 50 mₑ. A heavier mass is only rough, and the interpolation's noise can make it far too light.", "In reality an actinide's 5f bands are much changed by spin–orbit coupling and by correlation, which are left out, so the figures for any edge that is made of them are only a rough guide.", "r²SCAN puts europium's filled 4f states too high, so the holes here may be theirs where a real crystal's aren't.", "Coordinates of k are in the reciprocal axes of the conventional cell.", "The remaining notes are on the crystal's structure and ground state.", "r²SCAN can make the volume of a compound of divalent Eu 5% too small.", "r²SCAN puts europium's filled 4f states too high, so the real gap may be much wider than r²SCAN's.", "With spin–orbit coupling a gap in r²SCAN is usually too narrow, so it needn't be nearer the real one than the gap without.", "r²SCAN can choose the wrong magnetic order, or give one to a crystal that really has none."], "caution": "Some of these results are doubtful; see the notes after them.", "values": {"electron_mass_mₑ": 0.59, "electron_masses_by_direction_mₑ": {"at 16° from c": 0.51, "along b": 0.62, "at 16° from the normal to the bc plane": 0.64}, "electron_density_of_states_mass_mₑ": 0.37, "effective_density_of_conduction_states_at_300_K_per_cm3": 5.7e+18, "conduction_bottom_at": "Γ", "distance_to_the_next_conduction_band_of_its_spin_eV": 0.78, "distance_to_the_conduction_bottom_of_the_other_spin_eV": 0.1, "hole_mass_mₑ": "over 50", "hole_masses_by_direction_mₑ": {"along b": "over 50", "at 4° from the normal to the bc plane": "over 50", "at 4° from c": "over 50"}, "hole_density_of_states_mass_mₑ": 42, "effective_density_of_valence_states_at_300_K_per_cm3": 6.9e+21, "valence_top_at": "zone-boundary point k = (0, 1, 0.5)", "distance_to_the_next_valence_band_of_its_spin_eV": 0.0, "distance_to_the_valence_top_of_the_other_spin_eV": "over 3"}, "structure": {"cell": {"a": 7.221, "b": 9.359, "c": 4.803, "beta": 100.77}, "sites": [["Eu", "2a", 0, 0, 0], ["Th", "2a", 0, 0.6056, 0], ["Si", "4c", 0.2097, 0.2906, 0.4221], ["O", "2b", 0, 0.2607, 0.5], ["O", "4c", 0.1371, 0.7935, 0.2843], ["O", "4c", 0.2085, 0.4384, 0.2425], ["O", "4c", 0.2452, 0.6544, 0.7669]], "relaxed_in": "r²SCAN", "starting_structure": "a calculated one from the Alexandria database"}, "ground_state": {"method": "r²SCAN", "program": "dft", "energy_above_hull_meV_per_atom": 52, "magnetic_order": "ferromagnetic", "kind_of_order_is_decided_in_this_method": false}, "notes_on_the_results": {"notes": ["Spin–orbit coupling, which is left out, takes much of r²SCAN's gap, so the real masses may be far from these, and even several times lighter.", "Holes, whose edge lies at the zone-boundary point k = (0, 1, 0.5): 310 mₑ along b, 490 at 4° from the normal to the bc plane and 630 at 4° from c, with a harmonic mean of 440. Their density-of-states mass, that of one band with both spins which would hold as many carriers as all their valleys do, is 42.2 mₑ. At the edge's own wavevector, the next band of its spin lies 0.03 eV lower. Among the states within 0.1 eV of the edge, that vertical distance falls to zero. The other spin's edge lies about 4.64 eV lower.", "The gap of these bands, 0.52 eV, is well under HSE06's, 2.40, so their edges may be other states than the real ones, or have other shapes.", "The remaining notes are on the crystal's structure and ground state.", "The magnetic order is undecided, since the lowest states are too close to rank with confidence."]}, "run_times": {"this_property": ["r²SCAN single point with band energies, 6 runs (11 atoms, 256 k-points, spin-polarised): from 9 s (bands at 1 k-point) to 36 s (bands at 92 k-points) on 16 vCPUs, summing to 2.1 min.", "BoltzTraP2, band interpolation and Boltzmann transport (11 atoms, 9 bands, 293 irreducible k-points): 8 s on 4 vCPUs (AMD EPYC).", "Together these used 34 vCPU-minutes."]}}